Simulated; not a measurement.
{"formula": "H2O", "space_group": "Cmc2_1", "property": "effective masses", "method": {"name": "r²SCAN+rVV10 without spin–orbit coupling or phonons, as the bare bands' conductivity masses, averaged over each edge's carriers at 300 K", "program": "The DFT code and BoltzTraP2 26.3.1"}, "notes": ["A carrier's mass is the harmonic mean over directions.", "The distance to the next band is the least at one k-point, among the states within 0.1 eV of the edge.", "Coordinates of k are in the reciprocal axes of the conventional cell.", "The remaining notes are on the crystal's structure and ground state.", "In a crystal of molecules, the gap in r²SCAN+rVV10 was typically 35 to 45% narrower than by G₀W₀ in our tests."], "caution": "Some of these results are doubtful; see the notes after them.", "structure": {"cell": {"a": 4.372, "b": 7.642, "c": 7.105}, "sites": [["H", "4a", 0, 0.037, 0], ["H", "4a", 0, 0.1617, 0.179], ["H", "8b", 0.1812, 0.2354, 0.4629], ["O", "4a", 0, 0.1612, 0.0397], ["O", "4a", 0, 0.1706, 0.4169]], "relaxed_in": "r²SCAN+rVV10", "starting_structure": "a measured one, of the deuterated compound, from the Crystallography Open Database"}, "values": {"electron_mass_mₑ": 0.6, "electron_density_of_states_mass_mₑ": 0.6, "effective_density_of_conduction_states_at_300_K_per_cm3": 1.2e+19, "conduction_bottom_at": "Γ", "distance_to_the_next_conduction_band_eV": 2.62, "hole_mass_mₑ": 14, "hole_masses_by_direction_mₑ": {"along c": 11, "along b": 15, "along a": 18}, "hole_density_of_states_mass_mₑ": 20, "effective_density_of_valence_states_at_300_K_per_cm3": 2.2e+21, "valence_top_at": "near k = (0.24, 1, 0)", "distance_to_the_next_valence_band_eV": 0.0}, "ground_state": {"method": "r²SCAN+rVV10", "program": "dft", "energy_above_hull_meV_per_atom": 0, "magnetic_order": "none"}, "notes_on_the_results": {"notes": ["The remaining notes are on the crystal's structure and ground state.", "Its volume ends 8% smaller than in the measured structure from which it began. The calculation leaves out thermal and zero-point expansion."], "on_the_method": {"known_error": "We have no test on crystals of molecules or on bands as narrow as its holes', whose masses depend strongly on the functional, and whose real carriers often hop as small polarons."}}, "run_times": {"this_property": ["r²SCAN+rVV10 single point with band energies, 5 runs (12 atoms, 108 k-points): from 6 s (bands at 90 k-points) to 7 s (bands at 320 k-points) on 16 vCPUs (AMD EPYC), summing to 32 s.", "r²SCAN+rVV10 single point with band energies (12 atoms, 108 k-points, bands at 1 k-point): 7 s on 4 vCPUs (AMD EPYC).", "BoltzTraP2, band interpolation and Boltzmann transport (12 atoms, 5 bands, 460 irreducible k-points): 7 s on 4 vCPUs (AMD EPYC).", "Together these used 9.5 vCPU-minutes."]}}